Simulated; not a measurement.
{"formula": "Ti5Ga", "space_group": "P-62m", "property": "optical response and colour of a metal", "method": {"name": "r²SCAN", "program": "dft", "known_error": "In our tests on 21 metals, its reflectance near 633 nm missed the measured one by 4 percentage points in the median, but by 19 to 28 in copper, TiN and AuAl₂, and in an earlier test by 38 in VN."}, "notes": ["The spectrum is that of independent particles, without local fields or spin–orbit coupling. The free electrons' damping isn't calculated, but taken as 0.1 eV. The transitions between bands are smeared by 0.1 eV, and their lifetimes, which would smooth peaks and dips, are left out.", "A reflectance is a flat surface's at normal incidence, and the colour is that of its mirror reflection in daylight. They and ε are means over polarisations. The film is free-standing and has that mean ε, and the sunlight is AM1.5G. The sphere is far smaller than the wavelength, and a value for a range is a mean over photon energy. The dip is the lowest clear local minimum from 390 to 750 nm, and its place is only rough.", "The lowest plasmon is taken as the first energy at which ε₁ rises through zero with an ε₂ under 2, or under 5 if that zero is sharp. The strongest peak of energy loss can lie far higher. Over 8 eV ε₁ often grazes zero, so the plasmon can be many eV wide, and another zero could have counted. Its energy hasn't been tested against measurement."], "values": {"unscreened_plasma_energy_of_free_electrons_eV": 2.59, "least_unscreened_plasma_energy_over_polarisations_eV": 2.43, "polarisation_of_plasmon_and_onset": "along c", "lowest_plasmon_eV": 16.82, "interband_onset_eV": null, "reflectance_percent": {"450 nm": 57, "550 nm": 55, "633 nm": 59, "650 nm": 60}, "permittivity_at_633_nm": {"ε1": -3.1, "ε2": 24}, "dip_in_reflectance": {"wavelength_nm": 400, "reflectance_percent": 50}, "interband_ε2": {"0.5 eV": 42, "0.75 eV": 57, "1 eV": 53, "1.25 eV": 42, "1.5 eV": 37, "2 eV": 24, "3 eV": 15, "5 eV": 6.1}, "plasmonic_quality_−ε1/ε2_at_633_nm": 0.13, "colour_CIELAB": {"L*": 80, "a*": 2, "b*": 0, "C*": 2}, "sunlight_absorbed_by_an_opaque_piece_percent": 40, "daylight_through_a_10_nm_film_percent": 20, "width_of_hyperbolic_range_eV": 0.0, "absorption_of_a_small_sphere_in_water_um2_per_um3": {"400 to 700 nm": 13, "700 to 1350 nm": 3.6}, "mean_interband_ε2_from_800_to_2500_nm": 48}, "structure": {"cell": {"a": 4.998, "c": 4.62}, "sites": [["Ti", "2c", "1/3", "2/3", 0], ["Ti", "3g", 0.3174, 0, 0.5], ["Ga", "1a", 0, 0, 0]], "relaxed_in": "r²SCAN", "starting_structure": "a calculated one from the Open Quantum Materials Database"}, "ground_state": {"method": "r²SCAN", "program": "dft", "energy_above_hull_meV_per_atom": 48, "magnetic_order": "none"}, "notes_on_the_results": {"notes": ["The free electrons' plasma energy is 2.59 eV (2.4 across c and 2.9 along c). The plasmon is given for light polarised along c, where the crystal conducts best. That polarisation's ε₁ first rises through zero at 0.33 eV, but with an ε₂ of 45 that is too damped to count as a plasmon. The lowest zero that is sharp, or has little loss, is the plasmon at 16.82 eV.", "Up to 8 eV, the mean ε₂ of the transitions between bands has local peaks of 59 at 0.8 eV and 6.0 at 7.2 eV. For light polarised along c, the ε₂ of the transitions between bands is already over 1 at 0.3 eV, the lowest energy that is looked at, so no onset is given. A clear window, in which it stays under 1 just above the plasmon, is looked for only where the plasmon lies under 5 eV.", "At 633 nm, depending on the polarisation, it reflects 58% across c and 63% along c, a contrast of 5 points.", "The absorption of a small sphere of it in water has no strong, clear peak between 0.5 and 5 eV, but rises to 86 μm² per μm³ by 5 eV. The sphere's plasmon needs ε₁ near −3.5 and a small ε₂.", "From 0.92 eV to 1.43 eV, ε₁ is negative for one polarisation and positive for another, and that is the widest of several such stretches. But to count as hyperbolic it has to be larger in size than ε₂ in both, and no such range is 0.05 eV wide. Within that stretch it comes nearest at 1.00 eV, where ε is 15 + 52i across c and −7.9 + 58i along c."]}, "run_times": {"this_property": ["r²SCAN single point with independent-particle optics (6 atoms, 810 k-points, 96 bands, k·p interpolation between the k-points): 56 s on 4 vCPUs (AMD EPYC)."]}}